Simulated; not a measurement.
{"material": "amorphous SiO₂/largely crystalline HfO₂ with an oxide layer of 75% Sn and 25% Mo", "family": "dipole layers between amorphous silica and largely crystalline hafnia", "design": {"dopant": "Sn", "codopant": "Mo", "share": 25}, "added_cations_1e14_per_cm2": {"Mo": 1.81, "Sn": 5.44}, "method": "Learned potentials made this structure. NEP89 quenched the two films, and PET-MAD relaxed them, and then, with every mass set to 25 u, melted the middle of the stack at 5000 K, held it at 3200 K for 4.5 ps, cooled it to 1400 K in 9 ps and then to 100 K, and relaxed it. r²SCAN at 500 eV (PAW, Γ point, dipole correction) then relaxed it for up to 12 steps, towards 0.12 eV/Å. Atoms tagged 0 stayed where the potentials put them, and those tagged 2 moved as one body. The undoped stacks' and crystalline oxides' values were calculated beforehand in the DFT code, with the same PAW files. A threshold shift is the vacuum step of a blank, which is the same stack with a layer of HfO₂, less this stack's.", "check_against_measurements": "This method missed its check: for six elements, differences between mean shifts were 0.32 V off, where 0.25 was allowed and predicting no change gives 0.44. That supports a large change's direction, and not its size. The other quantities are unchecked. No measured shift was compared for Mo. No measured shift was compared for Sn.", "limits": "There is no silicon channel, gate metal or fixed charge, and the layer was put at the interface by hand. The potentials have no explicit long-range electrostatics. PET-MAD's energies favour large dipoles more than r²SCAN's do, so it probably exaggerates differences between layers. The slab's free faces can set its gap. The melt's height is fixed by an assumed volume for each oxide, which the added thickness mostly repeats.", "note": "This is one small glass. Its step scatters from glass to glass by 0.6 to 1.2 V, depending on the layer, so only the mean of many is a prediction. A state's shares are as the DFT code divides it among the atoms, and another division would give other shares.", "zero_of_the_shifts": "The blank only adds HfO₂ to HfO₂, which should shift nothing, yet its vacuum step lies 0.26 ± 0.05 V from that of the stack with no layer, for an unknown cause. So the zero of these shifts is unsure by about that much, and those from the blank were mostly more negative than the measured ones. This layer's mean shift is negative from the blank and positive from the stack with no layer, so the calculation doesn't show which way it moves a threshold.", "threshold_shift_of_all_cells_V": {"mean": -0.128, "standard_error": 0.074, "cells": 120, "mean_from_the_stack_with_no_layer": 0.146}, "r2SCAN": {"vacuum_step_hafnia_less_silica_eV": -2.411, "slab_gap_eV": 1.937, "highest_filled_state_shares": {"O": 0.96, "Si": 0.03, "Hf": 0.0, "Sn": 0.01, "Mo": 0.0}, "lowest_empty_state_shares": {"O": 0.37, "Si": 0.0, "Hf": 0.02, "Sn": 0.04, "Mo": 0.56}, "threshold_shift_V": 1.495, "largest_force_left_eV_per_angstrom": 0.453, "dopants": {"Mo": {"effective_coordination_number": 4.08, "oxygen_bond_angstrom": 1.794, "share_of_its_oxygens_on_Si": 0.0, "share_of_its_oxygens_on_Hf": 0.5}, "Sn": {"effective_coordination_number": 4.96, "oxygen_bond_angstrom": 2.06, "share_of_its_oxygens_on_Si": 0.32, "share_of_its_oxygens_on_Hf": 0.36}}, "Si_O_Si_bridges": 45, "oxygens_on_one_Si": 6, "O_O_bonds": 0}, "structure_from_the_learned_potentials": {"cell_angstrom": [10.5, 10.5, 30.0], "elements": "O O O O O O O O O O Si O O Si O Si O Si Si Si O O Si O Si Si O O O O O O O O O Si Si Si Si O O O O Si Si Si Si O O O O O O Si O Si Si Si O Si Si O O O Si O O O O O O O O O Hf O O Hf O O O O Hf Hf O Hf Hf O O O O O O O Hf Hf Hf O O O Hf O O O O Hf O O O O O Hf Hf O O O O Hf O O O Hf Hf O O Hf Hf O O O Hf O Hf O O Hf Hf O Hf O Hf O O O O Sn O O Sn O O O Sn O O O O O O Sn O Mo O O O O Sn Sn Mo O", "tags": "11111101011001100110110011000111111010000000110010101101010001010100000021221212222211112112111112211221111222121222221121212211222221111121221111111111111111111111111111", "positions_angstrom": [[1.552, 5.139, 12.021], [1.574, 9.474, 15.292], [9.531, 9.834, 10.871], [1.416, 0.403, 9.913], [9.685, 4.866, 11.271], [4.328, 0.148, 15.214], [4.453, 9.65, 6.877], [10.432, 3.415, 13.355], [8.537, 1.467, 6.428], [8.825, 7.237, 10.817], [3.078, 5.532, 11.746], [7.376, 3.233, 5.115], [0.946, 4.693, 7.117], [3.639, 2.758, 12.516], [5.894, 10.49, 10.63], [6.876, 3.673, 9.038], [5.668, 2.308, 6.64], [5.394, 0.274, 12.141], [1.417, 1.984, 10.344], [7.638, 4.477, 6.156], [7.482, 4.833, 10.013], [6.962, 2.132, 9.544], [7.037, 1.801, 5.9], [3.736, 7.984, 8.936], [10.337, 1.874, 12.831], [10.433, 10.277, 9.62], [4.227, 7.091, 6.529], [0.634, 2.072, 6.708], [2.06, 8.692, 7.01], [8.46, 8.903, 13.0], [3.987, 4.344, 12.402], [3.658, 5.732, 10.221], [6.544, 0.081, 13.212], [0.043, 2.06, 11.209], [0.354, 8.225, 12.507], [10.15, 5.696, 7.14], [9.427, 8.462, 11.758], [1.544, 3.213, 7.446], [5.978, 0.838, 9.287], [6.539, 0.26, 5.523], [0.088, 8.867, 8.842], [5.784, 6.479, 8.505], [7.687, 3.846, 7.654], [4.573, 2.698, 7.766], [4.596, 7.991, 12.387], [4.684, 6.888, 9.67], [0.469, 8.68, 7.26], [9.09, 5.178, 6.015], [5.374, 7.552, 11.012], [5.279, 3.87, 8.68], [4.249, 9.601, 12.368], [10.352, 9.984, 6.484], [2.633, 2.383, 11.301], [8.07, 10.362, 13.655], [9.738, 0.863, 8.615], [0.049, 4.889, 12.655], [5.798, 6.813, 6.898], [8.883, 5.713, 10.166], [4.536, 1.378, 8.722], [9.944, 0.983, 7.014], [3.575, 8.362, 7.346], [10.038, 5.961, 13.744], [6.461, 5.6, 6.069], [0.933, 0.887, 13.495], [6.073, 9.755, 6.74], [4.911, 1.802, 12.221], [9.519, 5.755, 8.634], [6.605, 8.215, 6.588], [3.15, 3.108, 7.105], [6.627, 10.364, 8.155], [1.504, 2.949, 9.034], [10.481, 7.232, 6.743], [4.637, 1.304, 23.068], [1.054, 5.215, 19.37], [1.135, 8.025, 24.457], [1.132, 9.279, 22.874], [7.523, 2.903, 18.762], [6.384, 5.441, 23.357], [4.567, 2.13, 19.263], [1.137, 6.554, 23.07], [6.383, 4.066, 24.827], [8.131, 9.281, 22.874], [9.884, 5.442, 23.357], [4.636, 2.774, 24.459], [4.22, 4.639, 18.939], [1.069, 3.73, 20.729], [10.04, 1.07, 19.463], [9.843, 5.196, 21.247], [8.134, 6.557, 23.067], [8.237, 5.523, 19.281], [2.909, 10.392, 21.195], [1.138, 4.028, 22.877], [6.666, 7.898, 20.675], [6.356, 10.345, 21.21], [2.92, 6.316, 19.426], [1.256, 8.968, 20.838], [2.847, 1.093, 19.517], [2.886, 1.626, 24.885], [2.884, 4.067, 24.836], [9.663, 2.727, 20.617], [7.962, 4.008, 20.729], [9.88, 1.628, 24.884], [2.886, 6.878, 24.885], [6.269, 5.1, 21.178], [1.184, 2.29, 19.177], [6.74, 6.99, 18.757], [5.228, 7.674, 13.86], [6.384, 9.318, 24.833], [8.135, 1.309, 23.059], [4.635, 6.556, 23.066], [4.712, 10.067, 19.217], [9.882, 0.191, 23.358], [4.612, 3.688, 20.76], [6.383, 6.875, 24.884], [9.884, 6.877, 24.883], [4.64, 9.28, 22.872], [4.632, 4.029, 22.876], [2.884, 0.192, 23.357], [2.7, 5.819, 17.4], [2.825, 2.638, 21.013], [1.134, 1.304, 23.074], [4.775, 8.786, 20.771], [4.636, 8.025, 24.457], [9.96, 10.471, 21.22], [2.885, 9.318, 24.826], [8.134, 2.775, 24.453], [6.286, 1.091, 19.531], [6.423, 2.584, 20.971], [8.134, 4.033, 22.871], [6.389, 1.624, 24.882], [8.134, 8.026, 24.458], [9.883, 4.069, 24.829], [6.387, 0.189, 23.357], [3.872, 8.148, 16.772], [4.323, 5.157, 15.479], [9.979, 6.509, 19.61], [8.257, 9.149, 20.769], [1.126, 10.276, 19.355], [1.134, 2.777, 24.461], [2.764, 0.103, 17.553], [2.885, 5.439, 23.362], [9.879, 9.319, 24.83], [8.609, 8.077, 18.912], [2.954, 5.173, 21.164], [2.909, 7.832, 20.898], [4.74, 9.914, 17.022], [3.1, 2.423, 13.99], [8.912, 1.15, 13.119], [3.826, 7.086, 15.131], [5.365, 3.126, 16.782], [4.759, 7.253, 19.289], [8.174, 10.237, 15.238], [1.096, 9.282, 17.277], [2.604, 3.143, 16.775], [9.931, 0.066, 17.554], [9.99, 7.893, 21.057], [3.281, 7.015, 12.424], [1.188, 7.782, 18.884], [6.608, 8.397, 17.305], [2.525, 0.634, 14.618], [1.969, 6.69, 14.884], [6.972, 3.749, 17.199], [10.074, 8.145, 16.302], [6.462, 0.467, 17.474], [6.572, 5.503, 17.321], [8.1, 3.453, 15.991], [8.185, 9.636, 17.08], [0.353, 7.672, 14.431], [3.711, 4.39, 17.022], [8.16, 0.182, 19.408]]}, "structure_after_r2SCAN": {"cell_angstrom": [10.5, 10.5, 30.0], "elements": "O O O O O O O O O O Si O O Si O Si O Si Si Si O O Si O Si Si O O O O O O O O O Si Si Si Si O O O O Si Si Si Si O O O O O O Si O Si Si Si O Si Si O O O Si O O O O O O O O O Hf O O Hf O O O O Hf Hf O Hf Hf O O O O O O O Hf Hf Hf O O O Hf O O O O Hf O O O O O Hf Hf O O O O Hf O O O Hf Hf O O Hf Hf O O O Hf O Hf O O Hf Hf O Hf O Hf O O O O Sn O O Sn O O O Sn O O O O O O Sn O Mo O O O O Sn Sn Mo O", "tags": "11111101011001100110110011000111111010000000110010101101010001010100000021221212222211112112111112211221111222121222221121212211222221111121221111111111111111111111111111", "positions_angstrom": [[1.632, 4.961, 12.096], [1.596, 9.275, 14.933], [9.504, 9.835, 10.828], [1.432, 0.371, 9.857], [9.806, 4.811, 11.11], [4.344, 0.031, 14.829], [4.453, 9.65, 6.877], [10.287, 3.442, 13.36], [8.537, 1.467, 6.428], [8.784, 7.198, 10.771], [3.132, 5.364, 11.699], [7.376, 3.233, 5.115], [0.946, 4.693, 7.117], [3.772, 2.61, 12.424], [5.864, 10.429, 10.575], [6.876, 3.673, 9.038], [5.668, 2.308, 6.64], [5.437, 0.093, 12.118], [1.525, 1.937, 10.317], [7.638, 4.477, 6.156], [7.478, 4.813, 10.035], [6.954, 2.134, 9.56], [7.037, 1.801, 5.9], [3.736, 7.984, 8.936], [10.343, 1.882, 12.911], [10.438, 10.281, 9.592], [4.227, 7.091, 6.529], [0.634, 2.072, 6.708], [2.06, 8.692, 7.01], [8.878, 8.8, 13.062], [4.132, 4.193, 12.229], [3.585, 5.724, 10.172], [6.688, -0.323, 13.018], [0.261, 2.024, 11.332], [0.56, 8.069, 12.102], [10.15, 5.696, 7.14], [9.556, 8.393, 11.581], [1.544, 3.213, 7.446], [5.978, 0.838, 9.287], [6.539, 0.26, 5.523], [0.088, 8.867, 8.842], [5.784, 6.479, 8.505], [7.687, 3.846, 7.654], [4.573, 2.698, 7.766], [4.678, 7.862, 12.383], [4.659, 6.851, 9.639], [0.469, 8.68, 7.26], [9.09, 5.178, 6.015], [5.402, 7.39, 11.005], [5.279, 3.87, 8.68], [4.285, 9.43, 12.277], [10.352, 9.984, 6.484], [2.877, 2.203, 11.135], [8.204, 10.255, 13.54], [9.738, 0.863, 8.615], [0.043, 4.832, 12.555], [5.798, 6.813, 6.898], [8.88, 5.678, 10.128], [4.536, 1.378, 8.722], [9.944, 0.983, 7.014], [3.575, 8.362, 7.346], [9.954, 5.991, 13.502], [6.461, 5.6, 6.069], [0.806, 0.992, 13.849], [6.073, 9.755, 6.74], [5.073, 1.644, 12.354], [9.519, 5.755, 8.634], [6.605, 8.215, 6.588], [3.15, 3.108, 7.105], [6.627, 10.364, 8.155], [1.504, 2.949, 9.034], [10.481, 7.232, 6.743], [4.721, 0.811, 22.599], [1.126, 4.769, 18.939], [1.218, 7.532, 23.989], [1.216, 8.786, 22.406], [7.54, 2.518, 18.241], [6.467, 4.948, 22.889], [4.673, 1.731, 18.86], [1.221, 6.061, 22.601], [6.467, 3.573, 24.359], [8.214, 8.788, 22.406], [9.968, 4.95, 22.889], [4.72, 2.281, 23.991], [4.195, 4.189, 18.412], [1.137, 3.287, 20.278], [10.166, 0.609, 19.01], [9.927, 4.726, 20.786], [8.218, 6.064, 22.599], [8.292, 5.134, 18.858], [2.974, 9.93, 20.772], [1.221, 3.535, 22.409], [6.751, 7.452, 20.152], [6.426, 9.869, 20.738], [2.989, 5.875, 18.96], [1.346, 8.501, 20.376], [2.968, 0.703, 19.118], [2.97, 1.133, 24.416], [2.968, 3.574, 24.367], [9.704, 2.289, 20.102], [8.04, 3.567, 20.24], [9.963, 1.134, 24.416], [2.97, 6.385, 24.417], [6.325, 4.655, 20.705], [1.276, 1.846, 18.788], [6.802, 6.553, 18.239], [5.257, 7.59, 13.895], [6.468, 8.825, 24.364], [8.218, 0.816, 22.59], [4.718, 6.063, 22.597], [4.676, 9.657, 18.771], [9.966, -0.302, 22.89], [4.701, 3.27, 20.288], [6.467, 6.382, 24.416], [9.968, 6.384, 24.415], [4.724, 8.787, 22.404], [4.715, 3.536, 22.408], [2.968, -0.301, 22.889], [2.63, 5.398, 16.967], [2.921, 2.194, 20.59], [1.217, 0.811, 22.606], [4.854, 8.333, 20.282], [4.72, 7.532, 23.989], [10.093, 9.988, 20.732], [2.968, 8.825, 24.358], [8.218, 2.282, 23.985], [6.37, 0.657, 19.074], [6.543, 2.148, 20.511], [8.218, 3.54, 22.403], [6.473, 1.131, 24.414], [8.217, 7.533, 23.99], [9.966, 3.576, 24.36], [6.47, -0.304, 22.888], [3.66, 8.016, 16.518], [4.276, 4.938, 15.107], [10.054, 6.058, 19.148], [8.331, 8.69, 20.292], [1.339, 9.797, 18.863], [1.218, 2.284, 23.993], [2.795, 0.086, 16.973], [2.969, 4.946, 22.894], [9.963, 8.826, 24.361], [8.712, 7.65, 18.426], [3.045, 4.719, 20.7], [2.997, 7.373, 20.428], [4.807, 9.682, 16.549], [3.084, 2.398, 13.85], [8.908, 1.102, 12.987], [3.686, 6.856, 14.874], [5.186, 2.751, 16.301], [4.839, 6.792, 18.791], [8.226, 10.207, 15.131], [1.287, 8.881, 16.867], [2.458, 2.695, 16.302], [10.113, -0.301, 17.175], [10.06, 7.429, 20.599], [3.388, 6.797, 12.521], [1.246, 7.331, 18.432], [6.7, 8.06, 16.884], [2.503, 0.744, 14.833], [1.801, 6.582, 14.818], [6.878, 3.233, 16.668], [10.017, 7.926, 15.955], [6.425, 0.215, 17.082], [6.684, 5.005, 16.853], [7.891, 2.922, 15.373], [8.462, 9.087, 16.687], [0.348, 7.67, 14.066], [3.598, 3.967, 16.512], [8.252, -0.273, 18.935]]}, "run_times": ["melt and quench of 2 cells with the learned potential PET-MAD, 64 runs (170 atoms): 3,435 to 5,877 s each on 4 vCPUs (AMD EPYC, Intel Xeon).", "r²SCAN relaxation, 128 runs (170 atoms): 149 to 1,060 s each on 16 vCPUs (AMD EPYC, Intel Xeon).", "HSE06 single point, 3 runs (170 atoms): 478 to 799 s each on 16 vCPUs (AMD EPYC, Intel Xeon)."]}